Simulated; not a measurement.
{"formula": "KNaCdSnS4", "space_group": "I-4", "property": "refractive index and optical absorption", "method": {"name": "r²SCAN+rVV10 by independent particles, moved to HSE06's gap, without excitons, local fields, phonons or spin–orbit coupling", "program": "dft", "known_error": "In our tests on 54 crystals with direct gaps over 1.2 eV, it missed the refractive index measured below the gap by 3% on average, while Abbe numbers were about a quarter too high, and absorption near the edge was often only half the measured."}, "notes": ["The onsets share the error of HSE06's gap. In our tests on 150 semiconductors to which it gave 1 to 4 eV, HSE06 missed the measured gap by 0.3 eV on average, and was up to about 1 eV too narrow in ionic ones.", "The remaining notes are on the crystal's structure and ground state.", "The gap in r²SCAN+rVV10 is typically 20 to 30% too narrow, by our tests."], "structure": {"cell": {"a": 7.009, "c": 8.46}, "sites": [["K", "2a", 0, 0, 0], ["Na", "2c", 0, 0.5, 0.25], ["Cd", "2d", 0, 0.5, 0.75], ["Sn", "2b", 0, 0, 0.5], ["S", "8g", 0.193, 0.2157, 0.6504]], "relaxed_in": "r²SCAN+rVV10", "starting_structure": "a calculated one from the Open Quantum Materials Database"}, "values": {"refractive_index_at_long_wavelengths": 2.14, "electronic_permittivity": 4.56, "refractive_index_at_589_nm": 2.24, "refractive_index_at_589_nm_by_polarisation": {"across c": 2.28, "along c": 2.16}, "birefringence_at_long_wavelengths": 0.121, "birefringence_at_589_nm": 0.127, "abbe_number": 14, "onset_of_direct_absorption_at_1_per_μm_eV": 3.09, "onset_above_band_gap_eV": 0.09, "onset_of_direct_absorption_at_10_per_μm_eV": 3.93, "direct_absorption_at_589_nm_per_μm": 0, "efficiency_of_an_ideal_solar_cell_0.5_μm_thick_by_direct_absorption_percent": 3.5}, "ground_state": {"method": "r²SCAN+rVV10", "program": "dft", "energy_above_hull_meV_per_atom": 11, "magnetic_order": "none"}, "notes_on_the_results": {"notes": ["Every transition is moved up by 0.58 eV, which makes the least direct gap 3.00 eV, as in HSE06. That is also its band gap.", "The transition across r²SCAN+rVV10's least direct gap, at Γ, is allowed: its Kane energy 2|p|²/m is 1.97 eV, as a mean over polarisations (0.00 across c and 5.9 along c).", "Some polarisation reaches 1 per μm at 3.01 eV, and at 3.49 eV all of them do, a spread of 0.48 eV. By axis, it is first reached at 3.49 eV across c and 3.01 eV along c.", "Up to 10 eV, the mean ε₂, smoothed by 0.1 eV, has peaks of 4.4 at 4.8 eV and 8.1 at 6.2 eV.", "Sunlight (AM1.5G) offers 1.9 mA/cm² above the band gap of 3.00 eV, of which a film 500 nm thick on a mirror, with no reflection at its front, absorbs 1.4. With only the radiative loss of a perfect absorber with that gap, a film's efficiency would be 3.5%."]}, "run_times": {"this_property": ["HSE06 single point (8 atoms, 4×4×4 k-mesh): 8 s on 16 vCPUs (AMD EPYC).", "r²SCAN+rVV10 single point with independent-particle optics (8 atoms, 96 k-points, 48-point k-mesh for the optics, 77 bands, k·p interpolation between the k-points): 21 s on 4 vCPUs (AMD EPYC).", "r²SCAN+rVV10 single point with independent-particle optics (8 atoms, 96 k-points, 1 k-point for the optics, 15 empty bands): 15 s on 4 vCPUs (AMD EPYC).", "Together these used 4.5 vCPU-minutes."]}}